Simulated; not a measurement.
{"material": "amorphous Zr₅₉Al₂₄Hf₁₇ oxynitride with 15% N", "family": "amorphous high-κ oxides", "design": {"base": "Zr", "second": "Hf", "second_percent": 17, "third": "Al", "third_percent": 24, "fourth": null, "fourth_percent": 0, "nitrogen": 15}, "nominal_atomic_percent": {"Al": 8.73, "Hf": 6.18, "N": 9.54, "O": 54.08, "Zr": 21.46}, "method": "One cell of this glass, which learned potentials quenched from the melt and DFT then relaxed. One cell's values scatter about the glass's. Springs kept the hot anions from pairing. So fast a quench leaves more disorder than a real glass has, and the composition may really crystallise or unmix. VASP then calculated the cells in r²SCAN+rVV10 at one k-point, without spin. A cell counts as relaxed if no force is over 0.15 eV/Å. A learned potential proposes how the ions follow a strain or a field, and directions in which it slides are pinned. That can leave one cell's modulus a fifth too high. The moduli are Voigt's averages, an upper bound. Neighbours are counted within 1.32 times the cation's usual distance to its three nearest anions, and their means are over the cations. The mean bond length averages each kind of bond's median. The formation energy is from the elements' crystals and molecules, whose runs had their own cutoff and k-meshes, with no correction. The electrons' responses are plain r²SCAN's. The spectrum is of independent electrons on a finer mesh, with the empty bands raised by HSE06's shift. Tauc's line is fitted where α is 30,000 to 200,000 per cm, and no gap is given where it ends well below the cells' lowest transitions. The index is at 633 nm, from ε∞ in a finite field, with that spectrum's dispersion.", "check_against_measurements": {"summary": "Against measurements on dense films and bulk glasses of oxides and oxynitrides, this method's mean error, and its root-mean-square error in a change, were: density 1% low and 5% (45 cases); Young's modulus 18% low and 21% (29 cases); index 1% high and 3% (34 cases); dielectric constant κ 3% low and 37% (76 cases); Tauc gap 13% low and 23% (31 cases, and 1 with no value). Over amorphous materials of all sorts, they were 1% high and 2% for 50 bond lengths, and 1% high and 13% for 53 coordination numbers. No formation energy or thermal conductivity was compared.", "properties": {"density": {"bar": "met", "least_change_taken_as_resolved": "12%"}, "Young's modulus": {"bar": "missed, with an error in a change of 21% (23% among films), against a bar of 11% and 64% for predicting no change", "least_change_taken_as_resolved": "26%"}, "refractive index": {"bar": "missed, with an error in a change of 4.1% among films, against a bar of 3.5% and 19% for predicting no change", "least_change_taken_as_resolved": "7%"}, "dielectric constant κ": {"bar": "missed, with an error in a change of 37% (45% among films), against a bar of 15% and 90% for predicting no change", "least_change_taken_as_resolved": "57%"}, "Tauc gap": {"bar": "missed, with an error in a change of 23%, against a bar of 9% and 39% for predicting no change", "least_change_taken_as_resolved": "26%"}, "mean bond length": {"bar": "missed, with an error in a change of 2.7% among films, against a bar of 2% and 22% for predicting no change", "least_change_taken_as_resolved": "4%"}, "mean coordination number": {"bar": "missed, with an error in a change of 13% (15% among films), against a bar of 10% and 69% for predicting no change", "least_change_taken_as_resolved": "17%"}}}, "known_limit": "In the comparison with measurements, five of nine films with much La or Zr had a calculated κ of 1.6 to 1.8 times the measured one, though two of LaLuO₃ had a third too little. So a rise in κ that comes from adding either may not be real.", "atoms_in_the_cell": {"Al": 9, "Hf": 6, "N": 9, "O": 54, "Zr": 21}, "density_g_per_cm3": 5.862, "youngs_modulus_gpa": 165.642, "mean_coordination": 5.972, "mean_bond_length_angstrom": 2.081, "formation_energy_ev_per_atom": -3.276, "bulk_modulus_gpa": 145.901, "shear_modulus_gpa": 63.184, "failures": [], "structure_from_the_learned_potential": {"cubic_cell_side_angstrom": 10.619, "positions_angstrom": {"Al": [[2.095, 2.417, 0.293], [0.716, 10.095, 0.406], [1.252, 7.633, 6.063], [5.726, 9.296, 9.37], [9.724, 1.602, 3.108], [3.861, 0.45, 5.305], [3.77, 8.459, 3.946], [6.093, 9.269, 6.114], [4.856, 6.594, 7.408]], "Hf": [[2.66, 9.67, 8.308], [1.952, 5.574, 1.43], [10.507, 4.146, 5.85], [5.323, 3.678, 5.48], [9.182, 9.267, 5.584], [5.398, 5.457, 2.691]], "N": [[4.073, 1.895, 1.732], [0.226, 5.911, 0.414], [8.185, 0.614, 2.486], [1.708, 3.587, 1.649], [7.36, 10.231, 5.096], [8.325, 7.886, 4.264], [1.279, 8.367, 7.656], [9.477, 2.87, 4.437], [4.083, 4.253, 3.848]], "O": [[6.4, 3.731, 2.052], [9.95, 0.287, 4.565], [2.762, 7.75, 5.188], [6.044, 3.022, 9.174], [3.349, 2.972, 9.709], [5.575, 10.244, 2.498], [2.317, 0.75, 4.605], [4.47, 0.138, 9.565], [6.715, 5.336, 4.255], [8.491, 8.182, 1.695], [2.956, 9.463, 2.736], [1.127, 3.247, 7.29], [4.718, 9.528, 4.967], [9.372, 5.521, 4.46], [6.928, 2.726, 4.394], [5.992, 7.473, 6.314], [6.307, 9.994, 7.737], [1.796, 5.608, 8.65], [4.364, 8.105, 8.466], [0.292, 9.246, 1.913], [4.17, 5.028, 1.01], [0.288, 8.445, 4.749], [4.221, 2.853, 6.973], [9.643, 7.938, 9.693], [1.588, 3.831, 4.622], [6.948, 7.822, 9.427], [4.674, 1.771, 4.52], [1.289, 6.362, 3.13], [4.962, 8.792, 0.352], [0.765, 1.284, 2.688], [1.514, 0.64, 8.245], [1.851, 9.106, 10.113], [6.372, 1.668, 0.703], [8.572, 8.015, 7.034], [8.793, 5.556, 1.927], [6.783, 2.132, 6.916], [9.236, 0.069, 7.28], [4.729, 5.535, 8.851], [3.875, 0.216, 7.013], [1.029, 5.903, 5.942], [9.02, 5.186, 7.02], [2.042, 0.67, 0.559], [8.355, 4.992, 9.803], [9.193, 2.838, 1.729], [6.501, 4.857, 6.799], [7.295, 10.246, 10.015], [3.849, 5.417, 6.408], [8.784, 2.493, 9.563], [9.951, 0.099, 10.057], [9.277, 2.72, 7.034], [0.644, 2.823, 9.937], [6.297, 6.449, 1.068], [2.734, 6.945, 0.163], [4.202, 6.947, 3.247]], "Zr": [[10.536, 1.683, 8.377], [1.04, 7.238, 9.493], [8.57, 9.295, 8.712], [2.684, 5.643, 4.632], [9.942, 4.08, 0.282], [9.801, 7.102, 3.004], [5.231, 1.415, 8.07], [5.969, 1.647, 2.803], [7.391, 9.414, 2.995], [5.066, 3.237, 0.325], [8.163, 6.819, 0.165], [8.236, 1.105, 0.409], [4.68, 6.82, 10.401], [3.916, 10.405, 1.088], [2.827, 4.133, 8.009], [2.558, 2.59, 3.314], [7.813, 6.357, 5.847], [7.774, 3.816, 8.13], [1.077, 10.099, 3.567], [8.263, 1.532, 5.604], [8.253, 4.117, 3.319]]}}, "structure_relaxed_by_dft": {"cubic_cell_side_angstrom": 10.612, "positions_angstrom": {"Al": [[2.09, 2.412, 0.303], [0.723, 10.095, 0.379], [1.264, 7.627, 6.06], [5.722, 9.271, 9.345], [9.722, 1.59, 3.096], [3.844, 0.47, 5.304], [3.781, 8.466, 3.943], [6.079, 9.278, 6.103], [5.031, 6.433, 7.38]], "Hf": [[2.687, 9.66, 8.301], [1.959, 5.574, 1.442], [10.505, 4.137, 5.848], [5.322, 3.69, 5.506], [9.201, 9.284, 5.588], [5.403, 5.446, 2.692]], "N": [[4.055, 1.903, 1.737], [0.195, 5.959, 0.505], [8.172, 0.631, 2.484], [1.668, 3.592, 1.652], [7.357, 10.222, 5.082], [8.356, 7.885, 4.253], [1.289, 8.357, 7.661], [9.489, 2.851, 4.438], [4.087, 4.245, 3.851]], "O": [[6.396, 3.717, 2.05], [9.932, 0.276, 4.517], [2.764, 7.744, 5.167], [6.044, 3.024, 9.172], [3.338, 2.962, 9.715], [5.574, 10.236, 2.496], [2.306, 0.748, 4.59], [4.46, 0.122, 9.545], [6.701, 5.296, 4.294], [8.486, 8.166, 1.688], [2.96, 9.452, 2.724], [1.121, 3.231, 7.285], [4.7, 9.55, 4.969], [9.397, 5.501, 4.43], [6.935, 2.727, 4.378], [6.009, 7.494, 6.267], [6.31, 10.014, 7.72], [1.671, 5.539, 8.7], [4.436, 8.051, 8.464], [0.307, 9.239, 1.884], [4.149, 5.024, 1.046], [0.302, 8.446, 4.752], [4.199, 2.861, 6.989], [9.632, 7.931, 9.683], [1.584, 3.834, 4.614], [6.963, 7.819, 9.398], [4.671, 1.792, 4.547], [1.306, 6.356, 3.148], [4.957, 8.773, 0.345], [0.766, 1.275, 2.665], [1.498, 0.601, 8.226], [1.868, 9.095, 10.098], [6.343, 1.651, 0.698], [8.578, 8.015, 7.027], [8.745, 5.533, 1.921], [6.73, 2.24, 6.853], [9.235, 0.083, 7.264], [4.62, 5.467, 8.868], [3.871, 0.229, 7.011], [1.039, 5.896, 5.961], [8.977, 5.167, 6.974], [2.048, 0.669, 0.538], [8.39, 5.004, 9.779], [9.186, 2.83, 1.725], [6.401, 5.024, 6.923], [7.28, 10.237, 10.004], [3.858, 5.39, 6.401], [8.77, 2.503, 9.549], [9.94, 0.102, 10.047], [9.256, 2.725, 7.03], [0.636, 2.803, 9.951], [6.284, 6.403, 1.028], [2.716, 6.924, 0.141], [4.266, 6.966, 3.258]], "Zr": [[10.542, 1.697, 8.357], [1.014, 7.243, 9.491], [8.564, 9.294, 8.705], [2.695, 5.64, 4.645], [9.959, 4.085, 0.306], [9.831, 7.053, 2.98], [5.225, 1.432, 8.069], [5.958, 1.646, 2.816], [7.4, 9.408, 2.981], [5.052, 3.237, 0.341], [8.154, 6.812, 0.172], [8.217, 1.111, 0.4], [4.655, 6.812, 10.376], [3.921, 10.391, 1.079], [2.834, 4.163, 8.031], [2.537, 2.588, 3.322], [7.824, 6.401, 5.813], [7.771, 3.829, 8.148], [1.075, 10.077, 3.543], [8.251, 1.542, 5.599], [8.254, 4.102, 3.318]]}}, "run_times": ["melt and quench on the learned potential PET-MAD-S 1.6 (with VASP's single points, to correct its pressure), 6 runs (99 atoms): 6,213 to 9,658 s each on 4 vCPUs (AMD EPYC).", "r²SCAN+rVV10 relaxation in VASP, 6 runs (99 atoms): 241 to 771 s each on 16 vCPUs (AMD EPYC, Intel Xeon).", "r²SCAN response to a field in VASP, 4 runs (99 atoms): 1,409 to 2,778 s each on 16 vCPUs (AMD EPYC).", "r²SCAN+rVV10 force constants in VASP, 4 runs (99 atoms): 400 to 608 s each on 16 vCPUs (AMD EPYC, Intel Xeon).", "r²SCAN+rVV10 elastic constants in VASP, 6 runs (99 atoms): 679 to 1,085 s each on 16 vCPUs (AMD EPYC, Intel Xeon).", "HSE06 levels in VASP, 4 runs (99 atoms): 200 to 397 s each on 16 vCPUs (AMD EPYC, Intel Xeon).", "r²SCAN optical spectrum in VASP, 4 runs (99 atoms): 545 to 1,210 s each on 16 vCPUs (AMD EPYC, Intel Xeon)."]}